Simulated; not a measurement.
{"formula": "PuZn3As3", "space_group": "R-3", "property": "Bader charges", "method": {"name": "r²SCAN, with Bader's analysis of the density", "program": "our DFT code", "known_error": "In our tests on over 100 crystals, our DFT code's and VASP's mean charges of an element differed by 0.01 e in the median, and by about 0.3 e at most, in perchlorates, where our DFT code's match a calculation with all the electrons."}, "notes": ["A Bader charge is not an oxidation state: in a salt it's usually smaller, and in an alloy it also counts how the atoms share the space.", "Our own script averages the atoms' charges, and gives any maximum of the density on a bond between two like atoms of a non-metal or metalloid to those atoms.", "The values leave out spin–orbit coupling.", "The remaining notes are on the crystal's structure and ground state.", "A partly filled 5f shell has several states in r²SCAN, and a calculation can end in one that is up to 0.1 eV per atom above the lowest, with another gap and another ranking of the magnetic orders.", "The ground state's band edges weren't searched for again with spin–orbit coupling, so its gap with that may be too wide. The ground state's two gaps alone don't show whether spin–orbit coupling has inverted the bands.", "r²SCAN can choose the wrong magnetic order, or give one to a crystal that really has none."], "caution": "The crystal's structure or ground state is in some doubt; see the notes after the results.", "structure": {"cell": {"a": 7.161, "c": 20.614}, "sites": [["Pu", "6c", 0, 0, 0.1663], ["Zn", "18f", 0.002, 0.3361, 0.6219], ["As", "18f", 0.0012, 0.3318, 0.415]], "relaxed_in": "r²SCAN", "starting_structure": "a calculated one from the Alexandria database"}, "values": {"mean_charges_e": {"Pu": 1.54, "Zn": 0.55, "As": -1.06}, "mean_basin_volumes_Å3": {"Pu": 21.6, "Zn": 15.0, "As": 28.6}}, "ground_state": {"method": "r²SCAN", "program": "our DFT code", "energy_above_hull_meV_per_atom": 0, "magnetic_order": "antiferromagnetic"}, "notes_on_the_results": {"notes": ["The remaining notes are on the crystal's structure and ground state.", "The ground state's moments on plutonium are the spins alone, without the orbital moments that spin–orbit coupling brings. The real moments on plutonium, and their order, may be quite different, or they may vanish.", "In its magnetic order, a distortion strains the crystal by up to 0.3% and shifts atoms by up to 0.03 Å, which is averaged out in the structure that is given.", "In r²SCAN, a gap as narrow as this crystal's is often half the real one, or less."]}, "run_times": {"this_property": ["Our DFT code, r²SCAN single point with Bader charges (28 atoms, 80 k-points, spin-polarised): 5.8 min on 16 vCPUs (Intel Xeon)."]}}